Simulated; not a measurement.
{"formula": "Tl4Pu3TiS8", "space_group": "R-3m", "property": "Bader charges", "method": {"name": "r²SCAN+rVV10, with Bader's analysis of the density", "program": "our DFT code", "known_error": "In our tests on over 100 crystals, our DFT code's and VASP's mean charges of an element differed by 0.01 e in the median, and by about 0.3 e at most, in perchlorates, where our DFT code's match a calculation with all the electrons."}, "notes": ["A Bader charge is not an oxidation state: in a salt it's usually smaller, and in an alloy it also counts how the atoms share the space.", "Our own script averages the atoms' charges, and gives any maximum of the density on a bond between two like atoms of a non-metal or metalloid to those atoms.", "The values leave out spin–orbit coupling.", "The remaining notes are on the crystal's structure and ground state.", "A partly filled 5f shell has several states in r²SCAN, and a calculation can end in one that is up to 0.1 eV per atom above the lowest, with another gap and another ranking of the magnetic orders.", "r²SCAN puts the filled 5f levels of plutonium too high and the empty ones too low, so the real gap may be much wider than r²SCAN's.", "r²SCAN+rVV10 can choose the wrong magnetic order, or give one to a crystal that really has none."], "caution": "The crystal's structure or ground state is in some doubt; see the notes after the results.", "values": {"mean_charges_e": {"Tl": 0.6, "Pu": 1.78, "Ti": 1.73, "S": -1.18}, "mean_basin_volumes_Å3": {"Tl": 29.4, "Pu": 20.2, "Ti": 10.7, "S": 27.2}}, "structure": {"cell": {"a": 7.956, "c": 22.231}, "sites": [["Tl", "3a", 0, 0, 0], ["Tl", "9e", 0.5, 0, 0], ["Pu", "9d", 0.5, 0, 0.5], ["Ti", "3b", 0, 0, 0.5], ["S", "6c", 0, 0, 0.2357], ["S", "18h", 0.1549, 0.8451, 0.5646]], "relaxed_in": "r²SCAN+rVV10", "starting_structure": "a calculated one from the Alexandria database"}, "ground_state": {"method": "r²SCAN+rVV10", "program": "our DFT code", "energy_above_hull_meV_per_atom": 38, "magnetic_order": "ferromagnetic", "kind_of_order_is_decided_in_this_method": false}, "notes_on_the_results": {"notes": ["The remaining notes are on the crystal's structure and ground state.", "The ground state's moments on plutonium are the spins alone, without the orbital moments that spin–orbit coupling brings. The real moments on plutonium, and their order, may be quite different, or they may vanish.", "The magnetic order is undecided, since the lowest states are too close to rank with confidence."]}, "run_times": {"this_property": ["Our DFT code, r²SCAN+rVV10 single point with Bader charges (16 atoms, 784 k-points, spin-polarised): 3.3 min on 32 vCPUs (Intel Xeon)."]}}